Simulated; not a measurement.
{"formula": "CrMnB4", "space_group": "Immm", "property": "electric field gradients and quadrupole couplings", "method": {"name": "r²SCAN", "program": "dft", "known_error": "In our tests on 74 crystals, none a known magnet or with a U, 83 quadrupole couplings lay typically 10% from the measured ones, but small ones can be far off, and in four salts with nearly degenerate d orbitals Fe's Mössbauer splittings were mostly 1.6 to 3 times too large."}, "notes": ["The gradients are for atoms at rest. Vzz is the tensor's principal value of largest size. A coupling is the size of eQVzz/h, for the isotope's tabulated quadrupole moment Q (Stone, IAEA, INDC(NDS)-0833, 2021).", "The gradients are those of the magnetic state, whose order, uneven filling of the orbitals or slight distortion can give a site a gradient or an asymmetry that the structure's symmetry forbids. Where it makes a site's atoms differ, the largest is given. An NQR line leaves out the hyperfine field of that order, which would split it.", "The remaining notes are on the crystal's structure and ground state.", "r²SCAN puts the magnetic metals Cr, Fe and Co too low in energy beside many of their compounds, so one that has been made can seem unstable, most of all where that element is among its competing phases.", "r²SCAN can give a metal moments that are too large, or that the real one lacks, and can choose the wrong order."], "caution": "Some of these results are doubtful; see the notes after them.", "values": {"sites": {"Cr": {"Vzz_1e21_V_per_m2": 2.94, "asymmetry": 0.19, "isotope": "53Cr", "quadrupole_coupling_size_MHz": 10.7, "highest_NQR_line_MHz": 5.37}, "Mn": {"Vzz_1e21_V_per_m2": 2.95, "asymmetry": 0.87, "isotope": "55Mn", "quadrupole_coupling_size_MHz": 23.5, "highest_NQR_line_MHz": 6.35}, "B": {"Vzz_1e21_V_per_m2": 0.82, "asymmetry": 0.05, "Vzz_axis": "at 83° to its shortest bond (to B)", "isotope": "11B", "quadrupole_coupling_size_MHz": 0.802, "highest_NQR_line_MHz": 0.401}}}, "structure": {"cell": {"a": 3.003, "b": 5.218, "c": 6.04}, "sites": [["Cr", "2a", 0, 0, 0], ["Mn", "2c", 0.5, 0.5, 0], ["B", "8l", 0, 0.3334, 0.2513]], "relaxed_in": "r²SCAN", "starting_structure": "a calculated one from the Open Quantum Materials Database"}, "ground_state": {"method": "r²SCAN", "program": "dft", "energy_above_hull_meV_per_atom": 9, "magnetic_order": "antiferromagnetic"}, "notes_on_the_results": {"notes": ["Among the atoms of B, Vzz lies along 2 different directions.", "By Löwdin's projections, B's p orbital along the axis of Vzz holds 0.88 electrons, and the two across it 0.90 each on average. These counts move charge from anions to cations, so they compare only between sites with like neighbours, and to about 0.03 electron. In our tests an imbalance of under 0.2 electron followed the gradient poorly.", "At Cr and Mn, a coarser mesh of k-points may change the gradient by up to a quarter, or by 0.04 × 10²¹ V/m² where it is small.", "Where the asymmetry is near 1, Vzz's sign and axis say little."]}, "run_times": {"this_property": ["r²SCAN single point with electric field gradients, 2 runs (12 atoms, spin-polarised): 43 s (896 k-points) and 48 s (1,944 k-points) on 16 vCPUs (Intel Xeon).", "r²SCAN single point (12 atoms, 896 k-points, spin-polarised): 37 s on 16 vCPUs (Intel Xeon).", "Together these used 34 vCPU-minutes."]}}